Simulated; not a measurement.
{"formula": "K3In2I5", "space_group": "C2/m", "property": "Bader charges", "method": {"name": "r²SCAN+rVV10, with Bader's analysis of the density", "program": "our DFT code", "known_error": "In our tests on over 100 crystals, our DFT code's and VASP's mean charges of an element differed by 0.01 e in the median, and by about 0.3 e at most, in perchlorates, where our DFT code's match a calculation with all the electrons."}, "notes": ["Sites are numbered by element in the order of the structure's list, and are given only where an element's atoms differ by 0.05 e or more.", "A Bader charge is not an oxidation state: in a salt it's usually smaller, and in an alloy it also counts how the atoms share the space.", "Our own script averages the atoms' charges, and gives any maximum of the density on a bond between two like atoms of a non-metal or metalloid to those atoms.", "The values leave out spin–orbit coupling.", "The remaining notes are on the crystal's structure and ground state.", "The gap of a halide in r²SCAN+rVV10 is typically 25 to 35% too narrow, by our tests."], "structure": {"cell": {"a": 16.338, "b": 4.923, "c": 12.097, "beta": 119.47}, "sites": [["K", "2a", 0, 0, 0], ["K", "4i", 0.1995, 0, 0.7985], ["In", "4i", 0.4002, 0, 0.5984], ["I", "2c", 0, 0, 0.5], ["I", "4i", 0.1994, 0, 0.3007], ["I", "4i", 0.4004, 0, 0.101]], "relaxed_in": "r²SCAN+rVV10", "starting_structure": "a calculated one from the Alexandria database"}, "values": {"mean_charges_e": {"K": 0.82, "In": 0.63, "I": -0.75}, "charges_of_unlike_sites_e": {"I1": -0.69, "I2": -0.73, "I3": -0.79}, "mean_basin_volumes_Å3": {"K": 22.8, "In": 33.1, "I": 57.8}}, "ground_state": {"method": "r²SCAN+rVV10", "program": "our DFT code", "energy_above_hull_meV_per_atom": 31, "magnetic_order": "none"}, "run_times": {"this_property": ["Our DFT code, r²SCAN+rVV10 single point with Bader charges (10 atoms, 108 k-points): 24 s on 16 vCPUs (Intel Xeon)."]}}